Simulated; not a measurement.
{"formula": "YCuZn2", "space_group": "Cmcm", "property": "Bader charges", "method": {"name": "r²SCAN, with Bader's analysis of the density", "program": "our DFT code", "known_error": "In our tests on over 100 crystals, our DFT code's and VASP's mean charges of an element differed by 0.01 e in the median, and by about 0.3 e at most, in perchlorates, where our DFT code's match a calculation with all the electrons."}, "notes": ["A Bader charge is not an oxidation state: in a salt it's usually smaller, and in an alloy it also counts how the atoms share the space.", "Our own script averages the atoms' charges, and gives any maximum of the density on a bond between two like atoms of a non-metal or metalloid to those atoms.", "Electrons between the atoms, as in an electride, count as an atom's unless the density has a maximum there."], "structure": {"cell": {"a": 4.208, "b": 9.512, "c": 6.89}, "sites": [["Y", "4c", 0, 0.0737, 0.25], ["Cu", "4c", 0, 0.7824, 0.25], ["Zn", "8f", 0, 0.3617, 0.0593]], "relaxed_in": "r²SCAN", "starting_structure": "a calculated one from the Alexandria database"}, "values": {"mean_charges_e": {"Y": 1.62, "Cu": -0.77, "Zn": -0.42}, "mean_basin_volumes_Å3": {"Y": 15.8, "Cu": 17.1, "Zn": 18.0}}, "ground_state": {"method": "r²SCAN", "program": "our DFT code", "energy_above_hull_meV_per_atom": 24, "magnetic_order": "none"}, "run_times": {"this_property": ["Our DFT code, r²SCAN single point with Bader charges (8 atoms, 800 k-points): 30 s on 4 vCPUs (AMD EPYC)."]}}